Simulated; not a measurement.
{"formula": "WMoSe2S2", "space_group": "P-3m1", "property": "relaxed structure and formation energy", "method": {"name": "r²SCAN+rVV10", "program": "our DFT code", "known_error": "On layered crystals in our tests, it missed measured formation enthalpies by 0.08 eV per atom and volumes by 1.9% on average. Its competing phases and elements may have used any of our builds. Put on one zero, their energies agreed within 0.13 meV per atom in nine of ten, but about one magnetic run in fifty ended in another state."}, "notes": ["The values with spin–orbit coupling rest on a further run, with no atom moved. All the others leave it out. In our tests on six compounds, our DFT code and VASP differed by 0.01 eV per atom on average in the coupling's effect on the formation energy.", "The hull is built from a list of measured and predicted phases of these elements, in the same method. Most of those were relaxed by a learned potential and then loosely by DFT, which in a few left the potential's cell as it was.", "In our tests the cohesive energies of 22 transition metals missed by 0.4 eV per atom on average, and a compound carries its elements' errors in proportion.", "A label such as Se1 counts that element's sites, in the structure's order.", "Through its 6 S, W shares edges with 6 W. Through its 6 Se, Mo shares edges with 6 Mo.", "The formation energy is relative to bcc W, bcc Mo, trigonal Se and orthorhombic S₈."], "caution": "Some of these results are doubtful; see the notes after them.", "values": {"formation_energy_eV_per_atom": -0.822, "energy_above_hull_meV_per_atom": 13, "cohesive_energy_eV_per_atom": 5.15, "band_gap_eV": 0.9, "gap_is_direct": false, "least_direct_gap_eV": 1.14, "density_g_per_cm3": 7.19, "volume_Å3_per_atom": 19.32, "magnetic_order": "none", "formation_energy_with_spin_orbit_eV_per_atom": -0.808, "band_gap_with_spin_orbit_eV": 0.86, "least_direct_gap_with_spin_orbit_eV": 1.06, "dimensions_of_bonding": 2, "is_polar": false, "nearest_neighbours_Å": {"W–S": 2.42, "Mo–Se": 2.51}, "neighbours": {"W": "6 S at 2.42 Å and 6 W at 3.23 Å [WS₆ trigonal prism]", "Mo": "6 Se at 2.51 Å and 6 Mo at 3.23 Å [MoSe₆ trigonal prism]", "Se1": "3 Mo at 2.51 Å", "Se2": "3 Mo at 2.51 Å", "S1": "3 W at 2.42 Å", "S2": "3 W at 2.42 Å"}, "lowest_mixture_of_other_formulas": [{"formula": "WS2", "space_group": "P6_3/mmc", "share_of_atoms": 0.5, "formation_energy_eV_per_atom": -0.916, "structure_is_from": "the Materials Project"}, {"formula": "MoSe2", "space_group": "R3m", "share_of_atoms": 0.5, "formation_energy_eV_per_atom": -0.754, "structure_is_from": "the Materials Project"}], "energy_above_that_mixture_meV_per_atom": 13}, "measured": ["Measured on MoW(SeS)2 (alloy, P63/mmc): optical gap 1.74 eV (nanostructure, UV-Vis absorbance)."], "structure": {"cell": {"a": 3.232, "c": 25.626}, "sites": [["W", "2d", "1/3", "2/3", 0.1209], ["Mo", "2d", "1/3", "2/3", 0.6291], ["Se", "2d", "1/3", "2/3", 0.3052], ["Se", "2d", "1/3", "2/3", 0.4366], ["S", "2d", "1/3", "2/3", 0.8189], ["S", "2d", "1/3", "2/3", 0.9393]], "relaxed_in": "r²SCAN+rVV10", "before_relaxation": {"source": "a calculated one from the Alexandria database", "space_group": "P3m1", "cell": {"a": 3.253, "c": 29.317}, "sites": [["W", "1a", 0, 0, 0], ["W", "1b", "1/3", "2/3", 0.242], ["Mo", "1a", 0, 0, 0.4868], ["Mo", "1b", "1/3", "2/3", 0.7492], ["Se", "1a", 0, 0, 0.6912], ["Se", "1a", 0, 0, 0.8072], ["Se", "1b", "1/3", "2/3", 0.4288], ["Se", "1b", "1/3", "2/3", 0.5447], ["S", "1a", 0, 0, 0.1891], ["S", "1a", 0, 0, 0.295], ["S", "1b", "1/3", "2/3", 0.0529], ["S", "1b", "1/3", "2/3", 0.9471]]}}, "notes_on_the_results": {"notes": ["DFT reaches this structure both by itself and after a learned potential has taken the relaxation's first steps. No distortion of lower symmetry was looked for, except any that an order of spins or orbitals brings, so the crystal may be unstable against one.", "The crystal's relaxation began in space group P3m1 with 12 atoms in the primitive cell, and ended within 0.03 Å of the higher symmetry of space group P-3m1.", "The strongest bonds, judged by their lengths, form layers, and the shortest contact between those is S–S at 3.63 Å.", "Another structure of this formula, one from the Materials Project in space group P3m1, lies 18 meV per atom above the crystal.", "No moments survive from a start with parallel spins.", "The band gap is indirect, from Γ to K. The least direct gap lies at K.", "At its size, the gap in r²SCAN+rVV10 is typically 20 to 40% too narrow, by our tests, and can be under half the real one."]}, "run_times": {"relaxation_and_ground_state": ["The learned potential PET-MAD, first guess at the structure, which DFT may not use (12 atoms): 14 s on 4 vCPUs (AMD EPYC).", "Our DFT code, r²SCAN+rVV10 single point, 3 runs (12 atoms): from 8 s (64 k-points) to 23 s (49 k-points, spin-polarised) on 4 vCPUs (AMD EPYC), summing to 54 s.", "Our DFT code, r²SCAN+rVV10 relaxation, 3 runs (12 atoms): from 19 s (36 k-points, 6 steps) to 24 s (49 k-points, 7 steps) on 4 vCPUs (AMD EPYC), summing to 63 s.", "Our DFT code, r²SCAN+rVV10 relaxation (12 atoms, 225 k-points, 2 steps): 8 s on 16 vCPUs (AMD EPYC).", "Our DFT code, r²SCAN+rVV10 single point with band energies (12 atoms, 144 k-points, bands at 122 k-points): 12 s on 16 vCPUs (AMD EPYC).", "Our DFT code, r²SCAN+rVV10 single point with band energies (12 atoms, 144 k-points, bands at 21 k-points): 14 s on 4 vCPUs (AMD EPYC).", "Our DFT code, r²SCAN+rVV10+SOC single point with band energies (12 atoms, 64 k-points, bands at 9 k-points): 13 s on 16 vCPUs (AMD EPYC).", "Together these used 18 vCPU-minutes."]}}